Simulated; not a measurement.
{"formula": "Ce3AlN", "space_group": "Pm-3m", "property": "surface energy and work function", "of": {"face": "(1 1 0)", "termination": "half a plane of Ce, with CeAlN at 1.74 Å beneath it as cut"}, "method": {"name": "r²SCAN on a slab", "program": "dft"}, "notes": ["The cut leaves half of one plane on each side, and a face that ends in a whole plane can have very different values.", "The cut breaks 17.6 Ce–Al (3.47 Å), 17.6 Ce–Ce (3.47 Å) and 5.9 Ce–N (2.46 Å) bonds per nm², for the two new faces together.", "The slab is bare and stoichiometric. A learned potential (PET-OMat) chose its cut and starting positions, from which r²SCAN relaxed it.", "The remaining notes are on the crystal's structure and ground state.", "r²SCAN leaves the 4f electron of trivalent Ce at the Fermi level, which can make an insulator a metal. A partly filled 4f shell has several states in r²SCAN, and a calculation can end in one that is up to 0.1 eV per atom above the lowest.", "r²SCAN can give a metal moments that are too large, or that the real one lacks, and can choose the wrong order."], "caution": "Some of these results are doubtful; see the notes after them.", "values": {"surface_energy_J_per_m2": null, "work_function_eV": null}, "structure": {"cell": {"a": 4.912}, "sites": [["Ce", "3c", 0, 0.5, 0.5], ["Al", "1a", 0, 0, 0], ["N", "1b", 0.5, 0.5, 0.5]], "relaxed_in": "r²SCAN", "starting_structure": "a calculated one from the Materials Project", "slab": {"atoms": 30, "thickness_A": 10.4, "surface_cell": {"a": 6.95, "b": 9.82, "gamma": 90.0}}}, "ground_state": {"method": "r²SCAN", "program": "dft", "energy_above_hull_meV_per_atom": 0, "magnetic_order": "ferromagnetic", "kind_of_order_is_decided_in_this_method": false}, "notes_on_the_results": {"notes": ["Those differ slightly, which adds to the error of any difference between the runs, and can by itself fail a check.", "The slab, or the cell that it's set against, may not have kept the crystal's state of spins and orbitals. So its figures are unreliable, and none is given as a value.", "The remaining notes are on the crystal's structure and ground state.", "The magnetic order is undecided, since the lowest states are too close to rank with confidence."], "on_the_method": {"known_error": "None applies, since it gives no value."}}, "run_times": {"this_property": ["The learned potential PET-OMat, first guess at the structure, which DFT may not use (5 atoms): 12 s on 4 vCPUs (Intel Xeon).", "The learned potential PET-OMat, screening and relaxations of candidate slabs, 3 runs (at most 96 atoms): from 44 s (1 face) to 1.7 min (7 faces) on 16 vCPUs (AMD EPYC), summing to 3.1 min.", "r²SCAN relaxation in a fixed cell, 4 runs (spin-polarised, cell with vacuum): from 2.3 min (15 atoms, 64 k-points, 4 steps) to 41 min (15 atoms, 48 k-points, 5 steps) on 16 vCPUs (AMD EPYC), summing to 92 min.", "r²SCAN relaxation in a fixed cell (40 atoms, 18 k-points, spin-polarised, cell with vacuum, 7 steps): 3.9 h on 32 vCPUs (AMD EPYC).", "r²SCAN single point, 3 runs (spin-polarised, cell with vacuum): from 3.2 min (15 atoms, 121 k-points) to 20 min (15 atoms, 88 k-points) on 16 vCPUs (AMD EPYC), summing to 40 min.", "r²SCAN single point, 2 runs (spin-polarised, cell with vacuum): 61 min (30 atoms, 48 k-points) and 1.9 h (40 atoms, 40 k-points) on 32 vCPUs (Intel Xeon).", "r²SCAN single point, 3 runs (5 atoms, spin-polarised): from 37 s (1,694 k-points) to 2.0 min (1,472 k-points) on 4 vCPUs (AMD EPYC), summing to 4.2 min.", "r²SCAN single point, 2 runs (10 atoms, spin-polarised): 58 s (912 k-points) and 1.7 min (920 k-points) on 16 vCPUs (AMD EPYC).", "r²SCAN relaxation in a fixed cell, with its SCF unconverged, 2 runs (spin-polarised, cell with vacuum): 11 min (15 atoms, 48 k-points) and 17 min (40 atoms, 18 k-points) on 16 vCPUs (AMD EPYC).", "r²SCAN single point, with its SCF unconverged, 2 runs (spin-polarised, cell with vacuum): 11 min (30 atoms, 48 k-points) and 40 min (40 atoms, 40 k-points) on 16 vCPUs (AMD EPYC).", "r²SCAN single point, stopped by an error (20 atoms, 64 k-points, spin-polarised, cell with vacuum): 16 min on 16 vCPUs (AMD EPYC).", "Together these used 279 vCPU-hours.", "These runs were for 5 cuts of its faces together."]}}